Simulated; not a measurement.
{"formula": "Rh5Zn4Ge", "space_group": "P4/mmm", "property": "relaxed structure and formation energy", "method": {"name": "r²SCAN", "program": "dft", "known_error": "On alloys and other crystals with few anions or none in our tests, it missed measured formation enthalpies by 0.05 eV per atom and volumes by 1.5% on average. Its competing phases and elements may have used any of our builds. Put on one zero, their energies agreed within 0.13 meV per atom in nine of ten, but about one magnetic run in fifty ended in another state."}, "notes": ["A learned potential took the relaxation's first steps, and DFT finished it. No distortion of lower symmetry was looked for, except any that an order of spins or orbitals brings, so the crystal may be unstable against one.", "The hull is built from a list of measured and predicted phases of these elements, in the same method. Most of those were relaxed by a learned potential and then loosely by DFT, which in a few left the potential's cell as it was.", "In our tests the cohesive energies of 22 transition metals missed by 0.4 eV per atom on average, and a compound carries its elements' errors in proportion.", "The states at the Fermi level are averaged over about 0.1 eV.", "A label such as Rh1 counts that element's sites, in the structure's order.", "The formation energy is relative to fcc Rh, hcp Zn and diamond Ge.", "Our list of phases has no other structure of this formula, so none was compared."], "values": {"formation_energy_eV_per_atom": -0.481, "energy_above_hull_meV_per_atom": 60, "cohesive_energy_eV_per_atom": 4.18, "band_gap_eV": 0.0, "states_at_fermi_level_per_eV_per_atom": 0.33, "unenhanced_sommerfeld_coefficient_mJ_per_K2_per_mol_of_atoms": 0.79, "density_g_per_cm3": 10.53, "volume_Å3_per_atom": 13.39, "magnetic_order": "none", "dimensions_of_bonding": 3, "is_polar": false, "nearest_neighbours_Å": {"Rh–Zn": 2.55, "Rh–Ge": 2.56}, "neighbours": {"Rh1": "8 Zn at 2.58 Å and 6 Rh (2 at 2.97 and 4 at 3.00 Å)", "Rh2": "8 Zn (4 at 2.55 and 4 at 2.59 Å) and 6 Rh (1 at 2.97, 4 at 3.00 and 1 at 3.06 Å)", "Rh3": "4 Ge at 2.56 Å, 4 Zn at 2.67 Å and 6 Rh (1 at 2.86, 4 at 3.00 and 1 at 3.06 Å)", "Zn1": "8 Rh (4 at 2.58 and 4 at 2.59 Å) and 6 Zn (1 at 2.92, 1 at 2.96 and 4 at 3.00 Å)", "Zn2": "8 Rh (4 at 2.55 and 4 at 2.67 Å), 5 Zn (1 at 2.92 and 4 at 3.00 Å) and 1 Ge at 3.06 Å", "Ge": "8 Rh at 2.56 Å, 4 Ge at 3.00 Å and 2 Zn at 3.06 Å"}, "lowest_mixture_of_other_formulas": [{"formula": "Rh6Zn5Ge", "space_group": "Cmmm", "share_of_atoms": 0.6, "formation_energy_eV_per_atom": -0.528, "structure_is_from": "Alexandria"}, {"formula": "Rh4Zn3Ge", "space_group": "R-3m", "share_of_atoms": 0.4, "formation_energy_eV_per_atom": -0.561, "structure_is_by_analogy": true}], "energy_above_that_mixture_meV_per_atom": 60}, "structure": {"cell": {"a": 2.996, "c": 14.916}, "sites": [["Rh", "1a", 0, 0, 0], ["Rh", "2g", 0, 0, 0.199], ["Rh", "2g", 0, 0, 0.4042], ["Zn", "2h", 0.5, 0.5, 0.0991], ["Zn", "2h", 0.5, 0.5, 0.2947], ["Ge", "1d", 0.5, 0.5, 0.5]], "relaxed_in": "r²SCAN", "before_relaxation": {"source": "a calculated one from the Alexandria database", "space_group": "P4/mmm", "cell": {"a": 3.03, "c": 15.123}, "sites": [["Rh", "1a", 0, 0, 0], ["Rh", "2g", 0, 0, 0.199], ["Rh", "2g", 0, 0, 0.4041], ["Zn", "2h", 0.5, 0.5, 0.0988], ["Zn", "2h", 0.5, 0.5, 0.2947], ["Ge", "1d", 0.5, 0.5, 0.5]]}}, "notes_on_the_results": {"notes": ["No lower state came from starting with parallel spins."]}, "run_times": {"relaxation_and_ground_state": ["The learned potential PET-MAD, first guess at the structure, which DFT may not use (10 atoms): 17 s on 4 vCPUs (AMD EPYC).", "r²SCAN single point, 5 runs (10 atoms): from 11 s (64 k-points, spin-polarised) to 19 s (676 k-points) on 4 vCPUs (AMD EPYC), summing to 73 s.", "r²SCAN relaxation (10 atoms, 324 k-points, 5 steps): 9 s on 16 vCPUs (AMD EPYC).", "r²SCAN single point with band energies (10 atoms, 324 k-points, bands at 169 k-points): 9 s on 16 vCPUs (AMD EPYC).", "Together these used 11 vCPU-minutes."]}}